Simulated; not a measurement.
{"formula": "CrN", "space_group": "Fm-3m", "property": "surface energy and band edges", "of": {"face": "(3 1 1)", "termination": "half a plane of N, with Cr at 0.66 Å beneath it as cut"}, "method": {"name": "r²SCAN on a slab", "program": "dft", "known_error": "Magnets with a gap are untested, and on ten faces of other crystals ionisation energies were on average 0.8 eV too low in r²SCAN and 0.4 eV off in HSE06, and up to 1.7 and 1.1 too low."}, "notes": ["The slab was started in the crystal's magnetic order, and no other was tried at the face.", "The band edges are the crystal's own, and leave out the face's states in the gap.", "The moments are sizes, for each element's outermost atoms, however deep those lie. Each is within a sphere whose radius is about 0.4 of its atom's shortest bond, so a change in that bond at the face changes the value by that alone.", "The cut leaves half of one plane on each side, and a face that ends in a whole plane can have very different values.", "The cut breaks 49.7 Cr–Cr (2.85 to 3.01 Å) and 35.5 Cr–N (2.06 to 2.08 Å) bonds per nm², for the two new faces together.", "The slab's atoms weren't shaken in DFT, so any distortion that orders the orbitals at the face may have been missed. In our tests with a U on six faces whose ions have a choice of orbitals, shaking lowered two surface energies, by 12 and 23%.", "The slab is bare and stoichiometric. A learned potential (PET-OMat) chose its cut and starting positions, from which r²SCAN relaxed it, with its middle held. A reconstruction may have been missed.", "The remaining notes are on the crystal's structure and ground state.", "r²SCAN can choose the wrong magnetic order, or give one to a crystal that really has none."], "caution": "Some of these results are doubtful; see the notes after them.", "structure": {"cell": {"a": 4.142}, "sites": [["Cr", "4a", 0, 0, 0], ["N", "4b", 0.5, 0.5, 0.5]], "relaxed_in": "r²SCAN", "starting_structure": "a measured one from the Crystallography Open Database", "slab": {"atoms": 104, "thickness_A": 16.4, "surface_cell": {"a": 6.49, "b": 8.8, "gamma": 98.9}}}, "values": {"surface_energy_J_per_m2": 2.76, "ionisation_energy_eV": 4.95, "electron_affinity_eV": 4.67, "gap_at_face_eV": 0.08, "filled_surface_states_above_valence_top_eV": 0.2, "tensile_surface_stress_averaged_over_directions_N_per_m": 2.0, "outer_atoms_move_out_from_slab_middle_A": {"N": -0.13}, "moment_within_spheres_of_topmost_atoms_μB": {"Cr": 1.97}, "their_moment_within_spheres_in_the_crystal_μB": {"Cr": 2.33}}, "ground_state": {"method": "r²SCAN", "program": "dft", "energy_above_hull_meV_per_atom": 0, "magnetic_order": "antiferromagnetic"}, "notes_on_the_results": {"notes": ["Relaxed in the learned potential, the crystal itself gains a little by distorting, which may have lowered this surface energy by up to 0.17 J/m².", "A calculation of the band edges in HSE06 failed.", "The remaining notes are on the crystal's structure and ground state.", "In its magnetic order, a distortion strains the crystal by up to 1.7% and shifts atoms by up to 0.08 Å, which is averaged out in the structure that is given.", "Calculated moments can open a gap as narrow as this crystal's in one that is really a metal, as r²SCAN's do in TaSe₂, though a real gap may also be wider."]}, "run_times": {"this_property": ["The learned potential PET-OMat, first guess at the structure, which DFT may not use (8 atoms): 10 s on 4 vCPUs (AMD EPYC).", "The learned potential PET-OMat, screening and relaxations of candidate slabs, 4 runs (at most 96 atoms): from 36 s (1 face) to 1.9 min (7 faces) on 16 vCPUs, summing to 3.8 min.", "r²SCAN relaxation in a fixed cell, 8 runs (spin-polarised, cell with vacuum): from 3.3 min (48 atoms, 15 k-points, 6 steps) to 21 min (104 atoms, 12 k-points, 4 steps) on 16 vCPUs, summing to 84 min.", "r²SCAN single point, 13 runs (spin-polarised): from 30 s (8 atoms, 540 k-points) to 10 min (104 atoms, 20 k-points, cell with vacuum) on 16 vCPUs, summing to 36 min.", "r²SCAN single point, 2 runs (8 atoms, spin-polarised): 27 s (456 k-points) and 46 s (420 k-points) on 4 vCPUs (AMD EPYC).", "r²SCAN single point with band energies, 4 runs (spin-polarised, cell with vacuum): from 5.6 min (72 atoms, 24 k-points, bands at 29 k-points) to 49 min (104 atoms, 20 k-points, bands at 20 k-points) on 16 vCPUs (AMD EPYC), summing to 68 min.", "r²SCAN single point with band energies, 2 runs (8 atoms, bands at 1 k-point, spin-polarised): 15 s (108 k-points) and 19 s (256 k-points) on 4 vCPUs (AMD EPYC).", "HSE06 single point with band energies (8 atoms, 108 k-points, bands at 8 k-points, spin-polarised): 84 s on 16 vCPUs (Intel Xeon).", "HSE06 single point, 3 runs (12 k-points, spin-polarised, cell with vacuum): from 26 min (40 atoms) to 61 min (48 atoms) on 16 vCPUs (AMD EPYC), summing to 1.9 h.", "HSE06 single point, unfinished (72 atoms, 6 k-points, spin-polarised, cell with vacuum): 6.3 h on 16 vCPUs (Intel Xeon).", "Together these used 183 vCPU-hours.", "These runs were for 4 cuts of its faces together."]}}